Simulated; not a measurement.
{"formula": "NiRh8", "space_group": "I4/mmm", "property": "relaxed structure and formation energy", "method": {"name": "r²SCAN", "program": "dft", "known_error": "On magnetic metals in our tests, it missed measured formation enthalpies by 0.08 eV per atom and volumes by 2% on average. Its competing phases and elements may have used any of our builds. Put on one zero, their energies agreed within 0.13 meV per atom in nine of ten, but about one magnetic run in fifty ended in another state."}, "notes": ["A learned potential took the relaxation's first steps, and DFT finished it. No distortion of lower symmetry was looked for, except any that an order of spins or orbitals brings, so the crystal may be unstable against one.", "The hull is built from a list of measured and predicted phases of these elements, in the same method. Most of those were relaxed by a learned potential and then loosely by DFT, which in a few left the potential's cell as it was.", "In our tests the cohesive energies of 22 transition metals missed by 0.4 eV per atom on average, and a compound carries its elements' errors in proportion.", "The states at the Fermi level are averaged over about 0.1 eV.", "A label such as Rh1 counts that element's sites, in the structure's order.", "The formation energy is relative to ferromagnetic fcc Ni and fcc Rh.", "Our list of phases has no other structure of this formula, so none was compared.", "r²SCAN can give a metal moments that are too large, or that the real one lacks, and can choose the wrong order."], "structure": {"cell": {"a": 8.001, "c": 3.772}, "sites": [["Ni", "2a", 0, 0, 0], ["Rh", "8h", 0.3342, 0.3342, 0], ["Rh", "8i", 0.3327, 0, 0]], "relaxed_in": "r²SCAN", "before_relaxation": {"source": "a calculated one from the Alexandria database", "space_group": "I4/mmm", "cell": {"a": 8.11, "c": 3.814}, "sites": [["Ni", "2a", 0, 0, 0], ["Rh", "8h", 0.334, 0.334, 0], ["Rh", "8i", 0.3326, 0, 0]]}}, "values": {"formation_energy_eV_per_atom": 0.032, "energy_above_hull_meV_per_atom": 32, "cohesive_energy_eV_per_atom": 5.32, "band_gap_eV": 0.0, "states_at_fermi_level_per_eV_per_atom": 1.36, "unenhanced_sommerfeld_coefficient_mJ_per_K2_per_mol_of_atoms": 3.2, "density_g_per_cm3": 12.13, "volume_Å3_per_atom": 13.42, "magnetic_order": "antiferromagnetic", "kind_of_order_is_decided_in_this_method": true, "net_moment_μB_per_formula_unit": 0.0, "dimensions_of_bonding": 3, "is_polar": false, "nearest_neighbours_Å": {"Rh–Rh": 2.65, "Ni–Rh": 2.66}, "neighbours": {"Ni": "12 Rh at 2.66 Å [cuboctahedron]", "Rh1": "10 Rh at 2.65 to 2.68 Å and 2 Ni at 2.66 Å [cuboctahedron]", "Rh2": "1 Ni at 2.66 Å and 11 Rh (4 at 2.66, 6 at 2.67 and 1 at 2.68 Å) [cuboctahedron]"}, "shortest_distances_of_other_pairs_Å": {"Ni–Ni": 3.77}, "lowest_mixture_of_other_formulas": [{"formula": "Rh", "share_of_atoms": 0.861}, {"formula": "Ni4Rh", "space_group": "I4/m", "share_of_atoms": 0.139, "formation_energy_eV_per_atom": -0.002, "structure_is_from": "Alexandria"}], "energy_above_that_mixture_meV_per_atom": 32}, "notes_on_the_results": {"notes": ["The relaxed crystal is itself among the listed phases, one from Alexandria."]}, "run_times": {"relaxation_and_ground_state": ["The learned potential PET-OMat, first guess at the structure, which DFT may not use (9 atoms): 11 s on 4 vCPUs (AMD EPYC).", "r²SCAN single point, 36 runs: from 8 s (9 atoms, 320 k-points, light settings) to 74 s (9 atoms, 320 k-points, spin-polarised, light settings) on 4 vCPUs (AMD EPYC), summing to 22 min.", "r²SCAN single point, 20 runs (spin-polarised): from 10 s to 26 s (both of those: 9 atoms, 320 k-points, light settings) on 16 vCPUs (AMD EPYC), summing to 6.0 min.", "r²SCAN relaxation (9 atoms, 320 k-points, 6 steps): 16 s on 4 vCPUs (AMD EPYC).", "r²SCAN relaxation (9 atoms, 320 k-points, spin-polarised, 5 steps): 16 s on 16 vCPUs (AMD EPYC).", "r²SCAN single point with band energies (18 atoms, 324 k-points, bands at 99 k-points, spin-polarised): 32 s on 16 vCPUs (AMD EPYC).", "Together these used 3.3 vCPU-hours."]}}